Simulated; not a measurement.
{"formula": "AgCl", "space_group": "Fm-3m", "property": "sound speeds, the Debye temperature, and rough estimates of the thermal conductivity", "method": {"name": "Christoffel's equation for sound, starting from the crystal as relaxed in r²SCAN+D4", "program": "dft", "run_in": "r²SCAN+D4", "by_quantity": ["Debye temperature, longitudinal speed of sound, transverse speed of sound: r²SCAN+D4, from the elastic constants"], "in_general": "The elastic constants, from strained cells in the ground state's own method, give the speeds and the Debye temperature. Cahill's model gives the conductivity of a glass, and Slack's formula a rough one for the crystal, with no scattering calculated and the anharmonicity guessed from Poisson's ratio. In our test on 51 measured crystals, with r²SCAN's elastic constants, Slack's was typically off by a factor of 2.6, either way. The ground state's own program gives the stresses. Our own scripts fit the elastic constants to them, and apply the published formulas."}, "structure": {"cell": {"a": 5.515}, "sites": [["Ag", "4a", 0, 0, 0], ["Cl", "4b", 0.5, 0.5, 0.5]], "relaxed_in": "r²SCAN+D4", "starting_structure": "a measured one from the Crystallography Open Database"}, "values": {"longitudinal_sound_speed_of_a_polycrystal_in_km/s": 3.38, "shear_sound_speed_of_a_polycrystal_in_km/s": 1.23, "Debye_mean_of_the_sound_speeds_in_km/s": 1.35, "highest_sound_speed_in_any_direction_in_km/s": 3.67, "lowest_sound_speed_in_any_direction_in_km/s": 0.95, "acoustic_impedance_of_a_polycrystal_in_MRayl": 19.2, "Debye_temperature_from_the_elastic_constants_in_K": 146, "least_lattice_thermal_conductivity_at_300_K_by_Cahill's_model_in_W/(m_K)": 0.41, "lattice_thermal_conductivity_at_300_K_by_Slack's_formula_in_W/(m_K)": 0.4}, "notes_on_the_results": {"notes": ["Sound, from the elastic constants by the DFT code's r²SCAN+D4: in a polycrystal 3.38 km/s lengthwise and 1.23 in shear, from a bulk modulus of 53.3 GPa, a shear modulus of 8.5 GPa and a density of 5.68 g/cm³. Its acoustic impedance is 19.2 MRayl.", "The three waves' speeds in km/s are 3.67, 0.95 and 0.95 along a. Over all directions they range from 0.95 to 3.67.", "Debye temperature: 146 K, from a mean speed of 1.35 km/s, which is over the single crystal's directions and weights the slowest waves most.", "Cahill's model gives 0.41 W/(m K) at 300 K for the conductivity that its lattice would have as a glass, which is roughly the least that it could have.", "Slack's formula gives 0.43 W/(m K) at 300 K, for 2 atoms in the primitive cell and a Grüneisen parameter of 2.93, which is only guessed from Poisson's ratio, 0.42. No scattering of phonons was calculated.", "A scan of these strained cells with the program dftd4 found no sharp step in D4."]}, "run_times": {"this_calculation": ["r²SCAN+D4 relaxation in a fixed cell for the elastic constants, 3 runs (2 atoms, 432 k-points, 1 step): 1 to 5 s each on 4 vCPUs, summing to 9 s.", "dftd4, D4 dispersion coefficients under strain (2 atoms): 1 s on 4 vCPUs (AMD EPYC).", "Together these used 40 vCPU-seconds."]}}